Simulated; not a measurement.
{"formula": "Ru3CuGa4", "space_group": "Pmmm", "property": "Bader charges", "method": {"name": "r²SCAN, with Bader's analysis of the density", "program": "our DFT code", "known_error": "In our tests on over 100 crystals, our DFT code's and VASP's mean charges of an element differed by 0.01 e in the median, and by about 0.3 e at most, in perchlorates, where our DFT code's match a calculation with all the electrons."}, "notes": ["Sites are numbered by element in the order of the structure's list, and are given only where an element's atoms differ by 0.05 e or more.", "A Bader charge is not an oxidation state: in a salt it's usually smaller, and in an alloy it also counts how the atoms share the space.", "Our own script averages the atoms' charges, and gives any maximum of the density on a bond between two like atoms of a non-metal or metalloid to those atoms.", "Electrons between the atoms, as in an electride, count as an atom's unless the density has a maximum there."], "values": {"mean_charges_e": {"Ru": -0.63, "Cu": -0.09, "Ga": 0.49}, "charges_of_unlike_sites_e": {"Ru1": -0.66, "Ru2": -0.61, "Ga1": 0.56, "Ga2": 0.44, "Ga3": 0.49}, "mean_basin_volumes_Å3": {"Ru": 16.6, "Cu": 12.4, "Ga": 11.4}}, "structure": {"cell": {"a": 3.1, "b": 4.098, "c": 8.491}, "sites": [["Ru", "1a", 0, 0, 0], ["Ru", "2r", 0, 0.5, 0.271], ["Cu", "1c", 0, 0, 0.5], ["Ga", "1f", 0.5, 0.5, 0], ["Ga", "1h", 0.5, 0.5, 0.5], ["Ga", "2s", 0.5, 0, 0.2402]], "relaxed_in": "r²SCAN", "starting_structure": "a calculated one from the Alexandria database"}, "ground_state": {"method": "r²SCAN", "program": "our DFT code", "energy_above_hull_meV_per_atom": 10, "magnetic_order": "none"}, "run_times": {"this_property": ["Our DFT code, r²SCAN single point with Bader charges (8 atoms, 792 k-points): 37 s on 4 vCPUs (AMD EPYC)."]}}